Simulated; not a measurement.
{"formula": "Zr6NiAs2", "space_group": "P-62m", "property": "Bader charges", "method": {"name": "r²SCAN, with Bader's analysis of the density", "program": "our DFT code", "known_error": "In our tests on over 100 crystals, our DFT code's and VASP's mean charges of an element differed by 0.01 e in the median, and by about 0.3 e at most, in perchlorates, where our DFT code's match a calculation with all the electrons."}, "notes": ["A Bader charge is not an oxidation state: in a salt it's usually smaller, and in an alloy it also counts how the atoms share the space.", "Our own script averages the atoms' charges, and gives any maximum of the density on a bond between two like atoms of a non-metal or metalloid to those atoms.", "Electrons between the atoms, as in an electride, count as an atom's unless the density has a maximum there."], "values": {"mean_charges_e": {"Zr": 0.97, "Ni": -2.05, "As": -1.88}, "mean_basin_volumes_Å3": {"Zr": 17.4, "Ni": 20.6, "As": 25.2}}, "structure": {"cell": {"a": 7.477, "c": 3.626}, "sites": [["Zr", "3f", 0.4131, 0, 0], ["Zr", "3g", 0.7528, 0, 0.5], ["Ni", "1a", 0, 0, 0], ["As", "2d", "1/3", "2/3", 0.5]], "relaxed_in": "r²SCAN", "starting_structure": "a calculated one from the Alexandria database"}, "ground_state": {"method": "r²SCAN", "program": "our DFT code", "energy_above_hull_meV_per_atom": 2, "magnetic_order": "none"}, "run_times": {"this_property": ["Our DFT code, r²SCAN single point with Bader charges (9 atoms, 686 k-points): 53 s on 4 vCPUs (AMD EPYC)."]}}